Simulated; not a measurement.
{"what": "The passage of one Pt atom through monolayer 1T-PtS₂ with two S vacancies, one in each face and as close as they can be.", "series": ["Metals through monolayer 1T-PtS₂ with two S vacancies, one in each face and as close as they can be (the metal changes)", "Pt through openings in monolayer 1T-PtS₂ (the opening changes)", "Pt through sheets with two chalcogen vacancies, one in each face and as close as they can be (the sheet changes)"], "method": "Plane-wave PAW DFT in our DFT code, with a smooth cutoff about 570 eV, Gaussian smearing of 0.01 eV, a dipole correction and a search for lower electronic states at each minimum and top. Structures, and every value that names no other method, are from r²SCAN+rVV10 on Γ alone, at its own lattice constant. The values of HSE06+rVV10, rev-vdW-DF2, RPBE are single points at those structures, and not their own minima or saddles. HSE06's rVV10 has our DFT code's own fitted damping. RPBE has no dispersion. Each value under energies includes the change that r²SCAN+rVV10 gave on a Γ-centred 3×3 k-mesh. The periodic cell is neutral, with one guest, and the sheet free-standing, with no substrate, metal film or field. Energies are static, with no zero-point or thermal terms, and with collinear spin and no spin–orbit coupling.", "search": "The learned potential PET-MAD-S 1.6 proposed the structures: it dropped the atom on up to ten spots of each face (or of one, where they're alike) and put it at 16 random places in the sheet, all within 3.3 Å of the defect's middle, and relaxed 15 ways through, of which 3 had their minima relaxed in DFT. The minima and tops given here were then relaxed in r²SCAN+rVV10, with every atom free and the cell fixed, the tops by a climbing elastic band. The atom was also dropped into the widest channel in r²SCAN+rVV10 itself. The path is the lowest over all those hops, which may be joined through copies by symmetry. Hops that looked far lower than the highest weren't climbed. No path was tried on which the atom stays behind in place of one of the sheet's, so a lower route may exist.", "lab_check": "The barriers are unchecked, as we found no measured one for a metal's passage through a known opening. Against related measurements, mostly on supported sheets or bulk crystals, r²SCAN+rVV10 missed two of our marks. Taking a top under the free atom's energy plus 0.3 eV as passable, it gave 4 of 5 reported outcomes (3 of them inferred with DFT's help), but not the only one that was blocked, Au at bilayer silica. For K on graphene it gave a binding 46% (0.46 eV) stronger, and a height just over 7% lower, than those on graphite, against marks of 25% and 7%. It met our marks on 6 bond lengths in graphene's holes (1.2% off on average; 4 are EXAFS fits of N-doped carbon powders) and on adatoms' sites and magnetism (5 of 6 right, but not Co's site).", "known_errors": "The search can miss a lower path or minimum. A second one, with other random starts and twice the effort, moved 5 of 58 random cases' barriers by over 0.1 eV: one down by 0.4 eV (53%), and four up by 8 to 14%. Another learned potential led DFT to a barrier over 0.1 eV lower in 2 of 27 (by 4 to 5%), and to such a deeper minimum in 1 of 28 (by 7% of its binding). Cells about twice as large moved 10 barriers by 0.05 eV on average (1.5% of their mean, but 45% of the smallest), and their binding energies by up to 7%, though the cases that depend most on the k-mesh weren't among them. In 4 cases VASP, on the same structures, differed by up to 0.02 eV in the barrier (at most 8%) and up to 0.13 eV in the binding energy (29% of that one).", "definitions": "A minimum counts if the guest has pulled none of the sheet's atoms from its place and lies within 4.1 Å of the defect's axis, or else only where no other was found. A landing is the lowest such one that an atom dropped from that side relaxed into, which can lie within the sheet, or at which the proposed paths stopped at over 1.8 Å from the middle on that side, if the way from there has the same top. A barrier is the path's top over that landing, so it leaves out the energy to get away again afterwards. The binding energy is the free atom's and the empty sheet's, less that of the deepest minimum that counts, which needn't lie on the path. A height is over the sheet's middle plane, as that lies about the atom. The solid metal is fcc Pt.", "empty_sheet": {"cell": "Pt16S30", "unstrained_lattice_constant_A": 3.524, "faces_are_alike": true, "widest_straight_channel_radius_to_the_nuclei_A": 1.9, "cell_moment_muB": {"r²SCAN+rVV10": 0.0, "HSE06+rVV10": 0.0, "rev-vdW-DF2": 0.0, "RPBE": 0.0}, "highest_filled_and_lowest_empty_level_from_the_upper_vacuum_eV": {"r²SCAN+rVV10": [-6.14, -5.29], "HSE06+rVV10": [-6.33, -5.17]}, "about": "This is the lowest form that was found from starts near the plain cut. One whose atoms have hopped to other sites could be lower.", "largest_move_as_the_opening_relaxed_A": 0.17}, "free_atom_moment_muB": {"r²SCAN+rVV10": 2.0, "HSE06+rVV10": 2.0, "rev-vdW-DF2": 2.0, "RPBE": 2.0}, "energies": {"barrier_from_above_eV": {"r²SCAN+rVV10": 2.31, "HSE06+rVV10": 2.58, "rev-vdW-DF2": 2.19, "RPBE": 2.19}, "binding_energy_eV": {"r²SCAN+rVV10": 5.92, "HSE06+rVV10": 5.72, "rev-vdW-DF2": 5.55, "RPBE": 4.44}, "top_over_the_free_atom_eV": {"r²SCAN+rVV10": -3.61, "HSE06+rVV10": -3.14, "rev-vdW-DF2": -3.36, "RPBE": -2.25}, "deepest_minimum_over_the_solid_metal_eV": {"r²SCAN+rVV10": 0.19}, "top_over_the_solid_metal_eV": {"r²SCAN+rVV10": 2.5}, "deepest_minimum_over_an_adatom_on_the_perfect_sheet_eV": {"r²SCAN+rVV10": -2.39, "HSE06+rVV10": -2.6, "rev-vdW-DF2": -2.06, "RPBE": -1.92}, "top_over_an_adatom_on_the_perfect_sheet_eV": {"r²SCAN+rVV10": -0.08, "HSE06+rVV10": -0.02, "rev-vdW-DF2": 0.13, "RPBE": 0.28}}, "agreement": {"barrier_from_above": "The 4 functionals span 0.39 eV (17% of r²SCAN+rVV10's value), and agree on the sign.", "binding_energy": "The 4 functionals span 1.48 eV (25% of r²SCAN+rVV10's value), and agree on the sign.", "top_over_the_free_atom": "The 4 functionals span 1.36 eV (38% of r²SCAN+rVV10's value), and agree on the sign."}, "rates": {"about": "log₁₀ of the passages a second of an atom at the upper landing, by Arrhenius's law with an assumed, and not calculated, attempt frequency of 10¹³ per second. It leaves out getting away on the far side, and the atom's leaving by easier ways.", "at_100_C": {"r²SCAN+rVV10": -18.2, "HSE06+rVV10": -21.8, "rev-vdW-DF2": -16.6, "RPBE": -16.6, "spread_in_decades": 5.3}, "at_400_C": {"r²SCAN+rVV10": -4.3, "HSE06+rVV10": -6.3, "rev-vdW-DF2": -3.4, "RPBE": -3.4, "spread_in_decades": 2.9}}, "landing_from_above": {"height_A": 1.52, "nearest_neighbours_A": {"Pt": [2.53, 2.53, 2.53]}, "guest_hirshfeld_moment_muB": 0.0, "guest_bader_charge_e": -0.06, "largest_move_of_a_sheet_atom_A": 0.16, "cell_moment_muB": {"r²SCAN+rVV10": 0.0, "HSE06+rVV10": 0.0, "rev-vdW-DF2": 0.0, "RPBE": 0.0}, "highest_filled_and_lowest_empty_level_from_the_upper_vacuum_eV": {"r²SCAN+rVV10": [-5.97, -4.96], "HSE06+rVV10": [-6.19, -4.8]}}, "top_of_the_path": {"height_A": -0.3, "nearest_neighbours_A": {"S": [2.24], "Pt": [2.5, 2.55, 2.69]}, "guest_hirshfeld_moment_muB": 0.0, "guest_bader_charge_e": 0.07, "sheet_bonds_opened": ["Pt–S from 2.35 to 3.50 Å", "Pt–S from 2.41 to 3.30 Å"], "sheet_bonds_made": ["Pt–Pt from 3.56 to 2.62 Å"], "largest_move_of_a_sheet_atom_A": 1.63, "cell_moment_muB": {"r²SCAN+rVV10": 0.0, "HSE06+rVV10": 0.0, "rev-vdW-DF2": 0.0, "RPBE": 0.0}, "highest_filled_and_lowest_empty_level_from_the_upper_vacuum_eV": {"r²SCAN+rVV10": [-5.77, -5.39], "HSE06+rVV10": [-6.0, -5.28]}, "energy_of_bending_the_sheet_alone_eV": 3.21}, "path": {"about": "From above to below, in r²SCAN+rVV10, without the finer mesh. Energies count from the landing from above, and the images' include the smearing's entropy.", "steps": [{"minimum_eV": 0.0, "height_A": 1.52, "nearest_neighbours_A": {"Pt": [2.53, 2.53, 2.53]}}, {"hop": "climbed", "top_eV": 2.29, "images_height_A": [1.52, 1.42, 1.31, 1.24, 0.61], "images_eV": [0.0, 0.29, 0.96, 2.3, 1.69], "images_cell_moment_muB": [0, 0, 0, 0, 0]}, {"minimum_eV": 1.69, "height_A": 0.61, "nearest_neighbours_A": {"S": [2.28, 2.49], "Pt": [2.57, 2.71]}}, {"hop": "climbed", "top_eV": 2.36, "images_height_A": [0.61, -0.23, -0.39, -0.3, -0.42, -1.28, -1.52], "images_eV": [1.69, 1.99, 2.13, 2.36, 1.94, 1.6, 0.0], "images_cell_moment_muB": [0, 0, 0, 0, 0, 0, 0]}, {"minimum_eV": 0.0, "height_A": -1.52, "nearest_neighbours_A": {"Pt": [2.53, 2.53, 2.53]}}], "crosses_this_far_from_the_axis_A": 0.8, "higher_paths_tops_eV": [2.55, 2.78]}, "structures": {"about": "Cartesian positions in Å, from r²SCAN+rVV10, of the guest and of 24 of the sheet's atoms about its way.", "cell": [[14.094, 0.0, 0.0], [-7.047, 12.206, 0.0], [0.0, 0.0, 16.0]], "empty": ["Pt -0.80 1.38 0.00", "Pt -2.62 4.54 0.00", "S -0.84 3.47 1.19", "S -2.58 2.47 -1.19", "Pt 0.80 -1.38 0.00", "S 2.58 -2.47 1.19", "S 0.84 -3.47 -1.19", "Pt 2.59 1.50 -0.08", "S 4.33 0.50 1.22", "S 2.55 -0.49 -1.29", "Pt 0.87 4.53 -0.05", "S 2.60 3.50 1.22", "S 0.85 2.45 -1.29", "Pt 4.35 -1.51 -0.05", "S 4.42 2.55 -1.22", "S -4.42 -2.55 1.22", "Pt -4.35 1.51 0.05", "S -2.55 0.49 1.29", "S -4.33 -0.50 -1.22", "S -4.38 3.56 1.29", "Pt -0.87 -4.53 0.05", "Pt -2.59 -1.50 0.08", "S -0.85 -2.45 1.29", "S -2.60 -3.50 -1.22"], "landing_from_above": ["Pt 0.91 0.53 1.52", "Pt -0.90 1.49 0.03", "Pt -2.64 4.56 -0.01", "S -0.87 3.54 1.21", "S -2.64 2.51 -1.24", "Pt 0.84 -1.52 0.03", "S 2.63 -2.53 1.21", "S 0.85 -3.54 -1.24", "Pt 2.64 1.53 -0.03", "S 4.37 0.50 1.24", "S 2.57 -0.50 -1.24", "Pt 0.87 4.55 -0.03", "S 2.62 3.54 1.24", "S 0.85 2.47 -1.24", "Pt 4.37 -1.52 -0.03", "S 4.43 2.56 -1.26", "S -4.43 -2.56 1.24", "Pt -4.39 1.52 0.03", "S -2.60 0.51 1.28", "S -4.34 -0.50 -1.22", "S -4.39 3.56 1.26", "Pt -0.88 -4.56 0.03", "Pt -2.59 -1.49 0.08", "S -0.86 -2.51 1.28", "S -2.60 -3.50 -1.22"], "top_of_the_path": ["Pt -0.80 0.25 -0.47", "Pt -0.58 2.70 -0.93", "Pt -2.70 4.65 -0.04", "S -0.95 3.63 1.18", "S -2.83 2.67 -1.45", "Pt 0.83 -1.60 0.16", "S 2.65 -2.57 1.34", "S 0.84 -3.58 -1.10", "Pt 2.63 1.42 -0.21", "S 4.29 0.52 1.26", "S 2.55 -0.66 -1.21", "Pt 0.84 4.66 0.06", "S 2.55 3.42 1.12", "S 1.26 2.14 -2.03", "Pt 4.36 -1.55 0.07", "S 4.49 2.53 -1.27", "S -4.45 -2.60 1.32", "Pt -4.32 1.50 0.01", "S -2.39 0.49 1.08", "S -4.33 -0.57 -1.18", "S -4.38 3.54 1.24", "Pt -0.89 -4.62 0.11", "Pt -2.64 -1.60 0.17", "S -0.90 -2.60 1.41", "S -2.62 -3.59 -1.15"]}, "run_times": ["relaxation with r²SCAN+rVV10 in our DFT code (3 atoms): 8 s on 8 vCPUs (AMD EPYC).", "starting structures, relaxed by the learned potential PET-MAD-S 1.6 (46 atoms): 41 s on 4 vCPUs (AMD EPYC).", "r²SCAN+rVV10 relaxations in our DFT code, with searches for lower electronic states, 23 runs (46 to 47 atoms): 68 to 448 s each on 16 vCPUs (AMD EPYC, Intel Xeon, Intel Xeon 6975P-C).", "a search for resting places and paths, by the learned potential PET-MAD-S 1.6 (47 atoms): 524 s on 8 vCPUs (Intel Xeon).", "r²SCAN+rVV10 climbing elastic band in our DFT code, with a search for lower electronic states at its top, 7 runs (47 atoms): 317 to 1,162 s each on 16 vCPUs (AMD EPYC, Intel Xeon).", "single points in our DFT code, with searches for lower electronic states, by r²SCAN+rVV10, rev-vdW-DF2, RPBE, 4 runs (1 to 47 atoms): 229 to 1,122 s each on 16 vCPUs (AMD EPYC).", "HSE06+rVV10 single point in our DFT code, started from r²SCAN+rVV10's, with searches for lower electronic states, 2 runs (47 atoms): 838 to 4,833 s each on 16 vCPUs (Intel Xeon, Intel Xeon 6975P-C).", "single points in our DFT code, with searches for lower electronic states, by r²SCAN+rVV10 (46 atoms): 218 s on 16 vCPUs (AMD EPYC).", "HSE06+rVV10 single point in our DFT code, started from r²SCAN+rVV10's, with searches for lower electronic states, 2 runs (1 to 46 atoms): 42 to 45 s each on one H200.", "r²SCAN+rVV10 relaxation of the solid metal in our DFT code (1 atoms): 10 s on 8 vCPUs (AMD EPYC)."]}